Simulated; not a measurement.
{"formula": "NiRh2Pt", "space_group": "P4mm", "property": "magnetocrystalline anisotropy and orbital moments", "method": {"name": "r²SCAN with spin–orbit coupling, in the projected form, by second variation, summed by tetrahedra", "program": "dft", "known_error": "On 20 ferromagnetic metals in our tests, given their measured structures and orders, it had the measured easy direction for 16 and the anisotropy constant within a factor of two for 10, but another order can reverse its sign. r²SCAN has no unique form for spins that can tilt. On 60 random magnets with small cells, in the DFT code but with smearing, older PAW data and coarser k-meshes, the spin–orbit part in its multicollinear form, which we trust less, differed from the projected form's by a median of 21%, and had the other sign for 6. In the projected form, second variation came within 10% of self-consistent runs for 56 of the 58 of those that had both."}, "notes": ["With so heavy an element, second variation can be a third off a self-consistent result.", "The anisotropy is for 0 K, and includes the dipolar energy. We haven't tested the orbital moments against measurements.", "An element's sites are numbered as they come in the structure.", "The remaining notes are on the crystal's structure and ground state.", "r²SCAN can give a metal moments that are too large, or that the real one lacks, and can choose the wrong order."], "structure": {"cell": {"a": 2.699, "c": 7.369}, "sites": [["Ni", "1a", 0, 0, 0], ["Rh", "1a", 0, 0, 0.4852], ["Rh", "1b", 0.5, 0.5, 0.2326], ["Pt", "1b", 0.5, 0.5, 0.7561]], "relaxed_in": "r²SCAN", "starting_structure": "a calculated one from the Alexandria database"}, "values": {"anisotropy_constant_MJ_per_m3": 3.27, "anisotropy_energy_meV_per_magnetic_atom": 1.1, "easy_axis": "c", "direction_is_clear_of_the_k_point_error": true, "orbital_moments_μB": {"spins along c": {"Ni": 0.055, "Rh1": 0.021, "Rh2": 0.017, "Pt": 0.053}, "spins along a": {"Ni": 0.036, "Rh1": 0.02, "Rh2": 0.023, "Pt": 0.061}}}, "ground_state": {"method": "r²SCAN", "program": "dft", "energy_above_hull_meV_per_atom": 45, "magnetic_order": "antiferromagnetic"}, "notes_on_the_results": {"notes": ["In the calculated order, spins are parallel out to 6.04 Å, and opposed in all of the Ni–Ni pairs at 7.37 Å and in none at 7.63 Å. The real crystal's pattern can be another.", "Spin–orbit coupling is added to the collinear state by second variation. In r²SCAN the spin moments within atomic spheres are Ni ±0.88, Rh1 ±0.29, Rh2 ±0.36, Pt ±0.25 μB. The magnetic atoms are taken to be those of Ni.", "The easy axis is c. Spins at right angles to it, along a, cost 1.09 meV per magnetic atom more, so K = 3.27 MJ/m³, to within about 0.13 from the k-points and how they are summed.", "In meV per magnetic atom, the energy along a less that along c is made of +1.05 from spin–orbit coupling in second variation with smearing, +0.06 from removing the smearing and −0.02 from the dipolar fields between the atoms (without a sample's shape). Half the change in each element's spin–orbit energy is Ni +0.24, Rh +0.04, Pt +0.72. That splits what two elements cause together equally between them, and would add up to the first part if second order were exact.", "Orbital moments are means over a site's atoms, projected on orthogonalised (Löwdin) atomic orbitals, in second variation, and positive where parallel to the atom's spin.", "The dipolar part is summed over the spin density of the run without spin–orbit coupling. It leaves out each atom's field on itself, taking an atom to be all the points that lie nearest to it.", "In its projected form, r²SCAN sees the spin density only along the direction that is being tested, so a tilt of the spins away from that direction has no exchange field.", "The finest k-mesh has 3,200 points. The directions' energies are summed on it by tetrahedra, which have no smearing but converge more slowly with the k-mesh. The density, the spin and orbital moments and the elements' shares have a Gaussian smearing of 0.1 eV. The PAW data and the cutoff, of 627 eV, are the defaults of the DFT code."]}, "run_times": {"this_property": ["r²SCAN single point (8 atoms, 400 k-points, spin-polarised): 94 s on 4 vCPUs (Intel Xeon).", "NumPy and SciPy, dipolar sum over the spin density: 8 s on 4 vCPUs (Intel Xeon).", "r²SCAN single point with force-theorem magnetic anisotropy, continued from the converged state (8 atoms, 400 k-points, 3,200-point k-mesh for the non-self-consistent bands, spin-polarised): 9.2 min on 4 vCPUs (Intel Xeon).", "Together these used 43 vCPU-minutes."]}}